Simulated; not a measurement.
{"formula": "ZrGe2O6", "space_group": "C2/c", "property": "point defect", "of": {"defect": "Ge on Zr's site"}, "method": {"name": "HSE06 supercell at one k-point, with the atoms held where r²SCAN left them after a search in PBEsol, and corrected for its size", "program": "VASP 6.6.1, with our DFT code for the band gap and the permittivities, and pydefect 0.10.1 for the correction", "known_error": "This sort of defect wasn't checked systematically, but donors' levels deeper than 0.1 eV were 0.3 eV from measured ones on average, and anion vacancies' 0.5 eV; it binds localised holes less deeply than our study in r²SCAN, by up to 2 eV in the widest gaps."}, "notes": ["Charges from +2 to −2 were calculated, in a supercell of 72 atoms whose images lie 10.2 Å apart. There, at one mean-value k-point, away from Γ, VASP relaxed 18 defect structures with PBEsol, and then, with r²SCAN, the best at each charge that the defect held. A relaxation stops, often at its first step in the second functional, once it is predicted to gain under 4 meV more in the first or 8 meV in the second, and that gain is counted. One that runs out of steps may have up to 50 meV left. The size correction (after Kumagai and Oba) uses a static permittivity of 7.7 to 9.5 by axis.", "An electron that might trap itself beside it wasn't sought.", "The remaining notes are on the crystal's structure and ground state.", "The gap in r²SCAN is typically 20 to 30% too narrow, by our tests."], "caution": "Some of these results are doubtful; see the notes after them.", "structure": {"cell": {"a": 10.239, "b": 9.358, "c": 5.659, "beta": 109.38}, "sites": [["Zr", "4e", 0, 0.1094, 0.25], ["Ge", "8f", 0.2014, 0.4182, 0.2507], ["O", "8f", 0.1159, 0.0618, 0.6303], ["O", "8f", 0.1339, 0.492, 0.9538], ["O", "8f", 0.1455, 0.2426, 0.23]], "relaxed_in": "r²SCAN", "starting_structure": "a calculated one from the Alexandria database"}, "values": {"stable_charges": null, "transition_levels": null}, "ground_state": {"method": "r²SCAN", "program": "our DFT code", "energy_above_hull_meV_per_atom": 69, "magnetic_order": "none"}, "notes_on_the_results": {"notes": ["VASP then ran HSE06 on five of the defect's structures and on the perfect cell, with the atoms held. Those are the states that were stable in r²SCAN or might become so, and the hybrid hasn't tested any other charge. The valence-band top is the perfect cell's highest level, moved by r²SCAN's step from its k-point to the true top, and the gap of 6.1 eV is HSE06's by our DFT code.", "Its levels in HSE06 aren't settled, since the study in r²SCAN, with self-interaction taken out, traps a hole on it, and the hybrid binds it less than that study does, and by under 0.6 eV if at all, on a structure from that study.", "Counting from the valence-band top, the study from r²SCAN's energies, in the same gap, has (+1/0) at 1.12 eV; (0/−2) at 4.91 eV. That study's energy at a charge of +1 isn't plain r²SCAN's, whose self-interaction tends to spread a carrier. The trapped hole's energy is taken from its orbital, as calculated in the same structure without that carrier.", "These further numbers aren't settled. By HSE06's own states, at +2, +1, 0, −1 and −2, the metastable (+1/0) lies 0.52 eV above the valence-band top, (+2/0) lies 0.54 eV above the valence-band top and (0/−2) lies 1.16 eV below the conduction-band bottom."]}, "run_times": {"this_property": ["Our DFT code, r²SCAN single point (18 atoms, 36 k-points): 9 s on 4 vCPUs (AMD EPYC).", "Our DFT code, HSE06 single point with band energies (18 atoms, 24 k-points, bands at 1 k-point): 59 s on 16 vCPUs (AMD EPYC).", "Our DFT code, r²SCAN single point with band energies (18 atoms, 75 k-points, bands at 4 k-points): 16 s on 4 vCPUs (AMD EPYC).", "Our DFT code, r²SCAN DFPT Γ-point phonons, permittivity and Born charges with their ground state (18 atoms, 36 k-points, further k-points of its own for the field's response): 51 s on 16 vCPUs (AMD EPYC).", "pydefect, finite-size charge corrections, 26 runs: 2 to 6 s each on 4 vCPUs (AMD EPYC), summing to 78 s.", "Its runs, timed or not, include those on the perfect crystal, and the semilocal search for the defect's structures."]}}